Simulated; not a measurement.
{"formula": "YAgGa3", "space_group": "I-4m2", "property": "relaxed structure and formation energy", "method": {"name": "r²SCAN", "program": "dft", "known_error": "On alloys and other crystals with few anions or none in our tests, it missed measured formation enthalpies by 0.05 eV per atom and volumes by 1.5% on average. Its competing phases and elements may have used any of our builds. Put on one zero, their energies agreed within 0.13 meV per atom in nine of ten, but about one magnetic run in fifty ended in another state."}, "notes": ["A learned potential took the relaxation's first steps, and DFT finished it. No distortion of lower symmetry was looked for, except any that an order of spins or orbitals brings, so the crystal may be unstable against one.", "The hull is built from a list of measured and predicted phases of these elements, in the same method. Most of those were relaxed by a learned potential and then loosely by DFT, which in a few left the potential's cell as it was.", "In our tests the cohesive energies of 22 transition metals missed by 0.4 eV per atom on average, and a compound carries its elements' errors in proportion.", "The states at the Fermi level are averaged over about 0.1 eV.", "A label such as Ga1 counts that element's sites, in the structure's order.", "The formation energy is relative to hcp Y (ferromagnetic in r²SCAN, unlike the real metal; the moments lower that metal by about 40 meV per Y atom), fcc Ag and α-Ga.", "Our list of phases has no other structure of this formula, so none was compared."], "values": {"formation_energy_eV_per_atom": -0.479, "energy_above_hull_meV_per_atom": 0, "cohesive_energy_eV_per_atom": 3.58, "band_gap_eV": 0.0, "states_at_fermi_level_per_eV_per_atom": 0.19, "unenhanced_sommerfeld_coefficient_mJ_per_K2_per_mol_of_atoms": 0.45, "density_g_per_cm3": 7.11, "volume_Å3_per_atom": 18.96, "magnetic_order": "none", "dimensions_of_bonding": 3, "is_polar": false, "nearest_neighbours_Å": {"Ga–Ga": 2.4, "Ag–Ga": 2.59, "Y–Ga": 3.18}, "neighbours": {"Y": "12 Ga (8 at 3.18 and 4 at 3.43 Å) and 4 Ag at 3.43 Å", "Ag": "8 Ga (4 at 2.59 and 4 at 2.95 Å) and 4 Y at 3.43 Å [distorted cuboctahedron]", "Ga1": "4 Ga at 2.59 Å, 4 Ag at 2.95 Å and 4 Y at 3.43 Å [distorted cuboctahedron]", "Ga2": "3 Ga (1 at 2.40 and 2 at 2.59 Å), 2 Ag at 2.59 Å and 4 Y at 3.18 Å"}, "lowest_mixture_of_other_formulas": [{"formula": "Y3Ag3Ga8", "space_group": "Immm", "share_of_atoms": 0.847, "formation_energy_eV_per_atom": -0.507, "structure_is_from": "the Materials Project"}, {"formula": "YGa6", "space_group": "P4/nbm", "share_of_atoms": 0.129, "formation_energy_eV_per_atom": -0.345, "structure_is_from": "the Materials Project"}, {"formula": "Ag7Ga2", "space_group": "P-62m", "share_of_atoms": 0.024, "formation_energy_eV_per_atom": -0.014, "structure_is_by_analogy": true}], "energy_above_that_mixture_meV_per_atom": -5}, "structure": {"cell": {"a": 4.169, "c": 10.912}, "sites": [["Y", "2a", 0, 0, 0], ["Ag", "2c", 0, 0.5, 0.25], ["Ga", "2d", 0, 0.5, 0.75], ["Ga", "4e", 0, 0, 0.3901]], "relaxed_in": "r²SCAN", "before_relaxation": {"source": "a guess, made by putting other elements into another crystal's structure, and relaxing or resizing it with learned potentials", "space_group": "I-4m2", "cell": {"a": 4.195, "c": 10.775}, "sites": [["Y", "2a", 0, 0, 0], ["Ag", "2c", 0, 0.5, 0.25], ["Ga", "2d", 0, 0.5, 0.75], ["Ga", "4e", 0, 0, 0.3894]]}}, "notes_on_the_results": {"notes": ["The relaxed crystal is itself among the listed phases, one built by analogy with a form of SmAgGa₃.", "No lower state came from starting with parallel spins."]}, "run_times": {"relaxation_and_ground_state": ["The learned potential PET-MAD, first guess at the structure, which DFT may not use (5 atoms): 10 s on 4 vCPUs (AMD EPYC).", "r²SCAN single point, 5 runs (5 atoms): from 6 s (400 k-points, light settings) to 10 s (864 k-points) on 4 vCPUs (AMD EPYC), summing to 44 s.", "r²SCAN relaxation, 2 runs (5 atoms): 12 s (400 k-points, 5 steps) and 18 s (864 k-points, 4 steps) on 4 vCPUs (AMD EPYC).", "r²SCAN single point with band energies (5 atoms, 512 k-points, bands at 187 k-points): 15 s on 4 vCPUs (AMD EPYC).", "Together these used 6.6 vCPU-minutes."]}}